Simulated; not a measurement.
{"formula": "Ni5Sn3", "space_group": "C2/c", "property": "relaxed structure and formation energy", "method": {"name": "r²SCAN", "program": "dft", "known_error": "On alloys and other crystals with few anions or none in our tests, it missed measured formation enthalpies by 0.05 eV per atom and volumes by 1.5% on average. Its competing phases and elements may have used any of our builds. Put on one zero, their energies agreed within 0.13 meV per atom in nine of ten, but about one magnetic run in fifty ended in another state."}, "notes": ["A learned potential took the relaxation's first steps, and DFT finished it. No distortion of lower symmetry was looked for, except any that an order of spins or orbitals brings, so the crystal may be unstable against one.", "The values with spin–orbit coupling rest on a further run, with no atom moved. All the others leave it out.", "The hull is built from a list of measured and predicted phases of these elements, in the same method. Most of those were relaxed by a learned potential and then loosely by DFT, which in a few left the potential's cell as it was.", "In our tests the cohesive energies of 22 transition metals missed by 0.4 eV per atom on average, and a compound carries its elements' errors in proportion.", "The states at the Fermi level are averaged over about 0.1 eV.", "A label such as Ni1 counts that element's sites, in the structure's order.", "The formation energy is relative to ferromagnetic fcc Ni and grey Sn.", "Our list of phases has no other structure of this formula, so none was compared.", "r²SCAN puts grey tin, the reference for Sn, about 0.1 eV per atom too far below white tin, the metal (against the real difference in Mehl et al., arXiv:2010.07168). So a metal's formation energy can be about 0.1 eV too high for each Sn atom, as our fit to measured intermetallics also finds, with a wide scatter. That changes its energy above the hull only where elemental Sn is a competing phase."], "structure": {"cell": {"a": 11.14, "b": 7.124, "c": 6.656, "beta": 119.89}, "sites": [["Ni", "4c", 0.25, 0.25, 0], ["Ni", "8f", 0.0826, 0.2418, 0.1642], ["Ni", "8f", 0.1718, 0.0858, 0.5887], ["Sn", "4e", 0, 0.8942, 0.25], ["Sn", "8f", 0.148, 0.4327, 0.5504]], "relaxed_in": "r²SCAN", "before_relaxation": {"source": "a guess, made by putting other elements into another crystal's structure, and relaxing or resizing it with learned potentials", "space_group": "C2/c", "cell": {"a": 11.154, "b": 7.12, "c": 6.666, "beta": 120.05}, "sites": [["Ni", "4c", 0.25, 0.25, 0], ["Ni", "8f", 0.0834, 0.2415, 0.1658], ["Ni", "8f", 0.1716, 0.0863, 0.5896], ["Sn", "4e", 0, 0.894, 0.25], ["Sn", "8f", 0.1481, 0.4332, 0.5487]]}}, "values": {"formation_energy_eV_per_atom": -0.181, "energy_above_hull_meV_per_atom": 21, "cohesive_energy_eV_per_atom": 4.31, "band_gap_eV": 0.0, "states_at_fermi_level_per_eV_per_atom": 0.6, "unenhanced_sommerfeld_coefficient_mJ_per_K2_per_mol_of_atoms": 1.43, "density_g_per_cm3": 9.42, "volume_Å3_per_atom": 14.31, "magnetic_order": "none", "formation_energy_with_spin_orbit_eV_per_atom": -0.179, "band_gap_with_spin_orbit_eV": 0.0, "states_at_fermi_level_with_spin_orbit_per_eV_per_atom": 0.61, "dimensions_of_bonding": 3, "is_polar": false, "nearest_neighbours_Å": {"Ni–Sn": 2.49, "Ni–Ni": 2.59}, "neighbours": {"Ni1": "6 Ni (2 at 2.59, 2 at 2.69 and 2 at 2.71 Å) and 6 Sn (2 at 2.63, 2 at 2.64 and 2 at 2.92 Å)", "Ni2": "6 Ni at 2.59 to 2.72 Å and 6 Sn at 2.61 to 2.91 Å", "Ni3": "5 Sn at 2.49 to 2.62 Å and 6 Ni at 2.68 to 2.72 Å", "Sn1": "10 Ni at 2.51 to 2.80 Å", "Sn2": "9 Ni at 2.49 to 2.92 Å and 1 Sn at 3.17 Å"}, "lowest_mixture_of_other_formulas": [{"formula": "Ni3Sn2", "space_group": "Pnma", "share_of_atoms": 0.938, "formation_energy_eV_per_atom": -0.215, "structure_is_from": "the Materials Project"}, {"formula": "Ni", "share_of_atoms": 0.062}], "energy_above_that_mixture_meV_per_atom": 21}, "notes_on_the_results": {"notes": ["The relaxed crystal is itself among the listed phases, one built by analogy with a form of Ni₅Ge₃.", "No lower state came from starting with parallel or opposed spins."]}, "run_times": {"relaxation_and_ground_state": ["The learned potential PET-OMat, first guess at the structure, which DFT may not use (16 atoms): 8 s on 4 vCPUs (AMD EPYC).", "r²SCAN single point, 2 runs (16 atoms): 41 s (144 k-points, light settings) and 54 s (48 k-points, spin-polarised) on 4 vCPUs (Intel Xeon).", "r²SCAN single point, 9 runs: from 12 s (16 atoms, 144 k-points, spin-polarised, light settings) to 67 s (32 atoms, 72 k-points, spin-polarised, light settings) on 16 vCPUs (Intel Xeon), summing to 4.0 min.", "r²SCAN relaxation, 2 runs (16 atoms): 12 s (180 k-points, 5 steps) and 18 s (392 k-points, 4 steps) on 16 vCPUs (AMD EPYC).", "r²SCAN single point with band energies (16 atoms, 192 k-points, bands at 284 k-points): 30 s on 16 vCPUs (Intel Xeon).", "r²SCAN single point with density of states (16 atoms, 80 k-points, 640-point k-mesh for the density of states): 16 s on 16 vCPUs (Intel Xeon).", "r²SCAN+SOC single point with density of states (16 atoms, 80 k-points, 640-point k-mesh for the density of states): 1.8 min on 16 vCPUs (Intel Xeon).", "Together these used 2.0 vCPU-hours."]}}